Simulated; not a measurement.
{"formula": "CrO(PO4)", "space_group": "Cc", "property": "orbital make-up of the electronic states", "method": {"name": "r²SCAN+U (U = 1 eV on Cr), with Löwdin's projections of the states", "program": "our DFT code", "known_error": "In our tests on eleven compounds of Cr to Ni, VASP's U, which acts on other orbitals than our DFT code's, gave the d states 1 to 9 points more of the valence edge, in one made the lowest empty state another band's, and moved the d states' centre up by up to 0.4 eV and the anion's p down by up to 0.6 in the five where those were compared, while another choice of orbitals often changes a share by 10 to 60% of itself."}, "notes": ["Our DFT code projects the states on free atoms' orbitals, made orthogonal by Löwdin's method, and our own script averages over energy, so counts and shares are approximate.", "A shell's centre is the mean energy of the middle 80% of its filled states, over all its element's atoms, and its marks are the means around their 10% and 90% points. Its count includes its share of the bonds, so a formally empty shell has one too.", "What a shell has below the lowest energy that is counted, as in the 2s bands of N, O and F, is left out, so its count can be short.", "Energies are from the valence-band top, and states are counted down to −12 eV. A shell may have gaps between its marks, so its centre is a mean and needn't be a level. Weight in a distant band can pull a mark far out, and the centre too.", "The U lowers the filled states of the shell that it acts on and raises the empty ones, so these figures depend on its size.", "The shares of the highest filled and the lowest empty state are means over any states that are degenerate with them. Those within 0.3 eV can differ, since a flatter band nearby can outweigh that state.", "The rest of the states lies in shells that aren't named, such as most elements' outer s, or in no orbital, as between the atoms. Most metals' empty p shells aren't projected on, so their neighbours' counts and shares take in part of that weight.", "The remaining notes are on the crystal's structure and ground state.", "In our tests on oxides, the gap in r²SCAN with a U missed measured ones by 0.5 eV on average, and was about as often too wide as too narrow.", "r²SCAN+U can choose the wrong magnetic order, or give one to a crystal that really has none."], "caution": "The crystal's structure or ground state is in some doubt; see the notes after the results.", "structure": {"cell": {"a": 7.088, "b": 6.885, "c": 7.765, "beta": 100.59}, "sites": [["Cr", "4a", 0, 0.2072, 0], ["P", "4a", 0.2094, 0.4602, 0.7235], ["O", "4a", 0.0266, 0.424, 0.1466], ["O", "4a", 0.1308, 0.0506, 0.097], ["O", "4a", 0.1658, 0.3313, 0.8702], ["O", "4a", 0.2708, 0.335, 0.5798], ["O", "4a", 0.3748, 0.3958, 0.2876]], "relaxed_in": "r²SCAN+U (U = 1 eV on Cr)", "starting_structure": "a calculated one from the Alexandria database"}, "values": {"filled_shells": {"Cr 3d": {"electrons_per_atom": 3.9, "centre_eV": -4.13, "lower_mark_eV": -6.6, "upper_mark_eV": -0.9}, "P 3p": {"electrons_per_atom": 1.0, "centre_eV": -5.57, "lower_mark_eV": -6.8, "upper_mark_eV": -2.4}, "O 2p": {"electrons_per_atom": 4.8, "centre_eV": -3.38, "lower_mark_eV": -6.7, "upper_mark_eV": -1.0}}, "shares_within_0.3_eV_of_the_valence_band_top_percent": {"O 2p": 62, "Cr 3d": 34, "P 3p": 1, "the rest": 3}, "shares_within_0.3_eV_of_the_conduction_band_bottom_percent": {"Cr 3d": 53, "O 2p": 41, "P 3p": 1, "the rest": 6}, "shares_of_the_highest_filled_state_percent": {"O 2p": 65, "Cr 3d": 32, "the rest": 3}, "shares_of_the_lowest_empty_state_percent": {"Cr 3d": 53, "O 2p": 40, "P 3p": 1, "the rest": 6}}, "ground_state": {"method": "r²SCAN+U", "program": "our DFT code", "energy_above_hull_meV_per_atom": 42, "magnetic_order": "antiferromagnetic"}, "notes_on_the_results": {"notes": ["The remaining notes are on the crystal's structure and ground state.", "Another structure of this formula, one from the Materials Project in space group P4/n, lies 15 meV per atom below the crystal.", "The electrons with a U may settle in several states, and this is the lowest that a search found in this cell."]}, "run_times": {"this_property": ["Our DFT code, r²SCAN+U single point with density of states (28 atoms, 4×4×4 k-mesh, 8×8×8 k-mesh for the density of states, spin-polarised): 2.1 min on 16 vCPUs (AMD EPYC)."]}}